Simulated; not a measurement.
{"material": "amorphous SiO₂/largely crystalline HfO₂ with an oxide layer of Sm, at 10.9×10¹⁴ cations/cm²", "family": "thinner and thicker dipole layers between amorphous silica and largely crystalline hafnia", "design": {"dopant": "Sm", "codopant": null, "share": 50, "cations": 12}, "added_cations_1e14_per_cm2": {"Sm": 10.88}, "method": "Learned potentials made this structure. NEP89 quenched the two films, and PET-MAD relaxed them, and then, with every mass set to 25 u, melted the middle of the stack at 5000 K, held it at 3200 K for 4.5 ps, cooled it to 1400 K in 9 ps and then to 100 K, and relaxed it. r²SCAN in our DFT code at 500 eV (PAW, Γ point, dipole correction) then relaxed it for up to 12 steps, towards 0.12 eV/Å. Atoms tagged 0 stayed where the potentials put them, and those tagged 2 moved as one body. The undoped stacks' and crystalline oxides' values were calculated beforehand in our DFT code, with the same PAW files. A threshold shift is the vacuum step of a blank, which is the same stack with a layer of HfO₂, less this stack's. The learned potential is poor for open 4f shells, so it melted Y in place of Sm, and only the DFT relaxation tells the two apart. There Sm is trivalent, with its 4f electrons held in the core, so their levels are left out of the gap. The blank's layer has as many cations as this one. What HSE06 adds to the blank is taken from a blank with eight. No cell was tested for whether bonds still join the silica to the hafnia.", "check_against_measurements": "At this dose the method failed its check. With La, Al and Y, mean shifts from the blank were 0.37 V off, where predicting no shift gives 0.29, though the three came out in the measured order. From the stack with no layer, which wasn't the check's zero, they were 0.20 V off. The measured values were interpolated or scaled from other doses, and the other elements and quantities are unchecked at this one. No measured shift was compared for Sm.", "limits": "There is no silicon channel, gate metal or fixed charge, and the layer was put at the interface by hand. The potentials have no explicit long-range electrostatics. PET-MAD's energies favour large dipoles more than r²SCAN's do, so it probably exaggerates differences between layers. The slab's free faces can set its gap. The melt's height is fixed by an assumed volume for each oxide, which the added thickness mostly repeats.", "note": "This is one small glass. Its step scatters from glass to glass by 0.6 to 1.2 V, depending on the layer, so only the mean of many is a prediction. A state's shares are as our DFT code divides it among the atoms, and another division would give other shares.", "caution": "Some of these results are doubtful; see the notes after them.", "zero_of_the_shifts": "The blank only adds HfO₂ to HfO₂, which should shift nothing, yet its vacuum step lies 0.41 ± 0.05 V from that of the stack with no layer, for an unknown cause. So the zero of these shifts is unsure by about that much, and those from the blank were mostly more negative than the measured ones.", "threshold_shift_of_all_cells_V": {"mean": -0.687, "standard_error": 0.083, "cells": 125, "mean_from_the_stack_with_no_layer": -0.275}, "r2SCAN": {"vacuum_step_hafnia_less_silica_eV": -1.287, "slab_gap_eV": 4.134, "highest_filled_state_shares": {"O": 0.94, "Si": 0.0, "Hf": 0.02, "Sm": 0.04}, "lowest_empty_state_shares": {"O": 0.4, "Si": 0.0, "Hf": 0.6, "Sm": 0.0}, "threshold_shift_V": -0.461, "largest_force_left_eV_per_angstrom": 0.808, "dopants": {"Sm": {"effective_coordination_number": 5.31, "oxygen_bond_angstrom": 2.317, "share_of_its_oxygens_on_Si": 0.26, "share_of_its_oxygens_on_Hf": 0.67}}, "Si_O_Si_bridges": 44, "oxygens_on_one_Si": 8, "O_O_bonds": 0}, "structure_from_the_learned_potentials": {"cell_angstrom": [10.5, 10.5, 31.0], "elements": "O Si O O O Si Si Si Si O O Si O O O O Si O O O O O O Si O Si O O O O O Si O O O O Si O O Si O O Si O Si Si O O O Si Si Si Si O Si Si O Si O O O Si Si O O O O O O O O O O Hf O O O Hf Hf Hf O O O Hf O O O O Hf Hf Hf Hf O Hf Hf O O O O O Hf Hf O O O Hf Hf Hf O O O O O O O Hf O O O O O O O Hf O O Hf Hf Hf O O Hf O O O O Hf O O O O O O Hf Sm Sm Sm Sm O O O Sm O O Sm O O O O Sm O O O Sm O O Sm O Sm O Sm O Sm O", "tags": "100111011111110000011000110101110111101010111000010100011101000001110001222211122121211111112122112221212221222211121112211212122111221122112212111111111111111111111111111111", "positions_angstrom": [[5.654, 7.207, 11.664], [4.524, 10.298, 6.03], [1.972, 4.996, 6.575], [3.614, 0.145, 10.072], [1.198, 4.647, 10.43], [2.904, 2.91, 12.597], [3.104, 3.962, 7.146], [9.373, 6.657, 12.378], [6.436, 7.84, 10.408], [1.125, 8.145, 10.594], [9.998, 7.725, 13.37], [2.39, 7.547, 11.487], [2.825, 1.261, 12.292], [7.182, 4.333, 11.006], [4.598, 0.019, 7.667], [3.506, 0.895, 5.366], [0.924, 6.164, 7.041], [7.426, 4.479, 6.423], [9.435, 8.549, 8.739], [10.114, 5.205, 12.643], [7.63, 8.749, 11.103], [1.912, 10.171, 6.971], [0.801, 6.593, 8.61], [9.848, 1.529, 6.374], [2.035, 7.029, 12.957], [6.69, 3.82, 12.475], [3.828, 8.836, 5.805], [7.617, 0.617, 12.412], [4.62, 3.964, 6.479], [9.776, 2.908, 11.31], [3.141, 6.393, 10.606], [10.44, 7.537, 9.632], [3.237, 8.404, 8.324], [5.108, 10.476, 12.409], [7.93, 3.486, 13.461], [5.613, 7.425, 14.24], [3.671, 0.019, 11.691], [7.57, 10.186, 7.623], [6.302, 1.038, 14.684], [2.565, 8.672, 6.85], [9.888, 10.213, 12.088], [9.697, 3.078, 6.78], [6.156, 1.024, 13.102], [7.861, 6.428, 12.981], [6.197, 6.563, 13.047], [2.15, 1.126, 6.249], [9.974, 0.565, 7.687], [9.91, 5.659, 6.657], [6.497, 2.114, 7.01], [2.817, 4.823, 10.184], [7.138, 0.727, 6.439], [8.447, 10.13, 11.376], [8.919, 4.444, 7.128], [8.658, 4.427, 8.747], [4.135, 9.626, 8.952], [7.265, 4.926, 9.514], [5.428, 8.818, 9.594], [0.31, 4.045, 11.657], [6.092, 4.233, 8.625], [2.954, 9.073, 11.985], [2.488, 2.455, 7.145], [8.942, 10.105, 8.505], [6.124, 3.7, 7.081], [1.508, 7.546, 6.367], [8.492, 1.073, 5.594], [7.012, 6.566, 9.538], [8.604, 0.303, 9.914], [9.495, 6.806, 10.746], [3.309, 4.565, 8.611], [6.03, 0.002, 5.494], [0.724, 1.404, 5.517], [3.451, 3.755, 11.268], [3.556, 2.691, 23.816], [5.307, 3.807, 24.097], [0.06, 5.217, 23.615], [5.3, 5.178, 25.566], [9.966, 2.93, 15.105], [5.272, 2.688, 19.749], [5.276, 8.15, 19.659], [7.059, 1.224, 25.207], [7.057, 10.468, 23.625], [1.837, 9.307, 21.972], [1.806, 10.428, 25.579], [7.093, 5.044, 17.885], [7.054, 7.941, 23.808], [3.905, 6.673, 20.301], [1.78, 6.367, 21.726], [8.722, 9.231, 21.955], [6.991, 0.012, 21.424], [1.698, 7.773, 20.314], [0.002, 10.471, 21.451], [3.478, 0.124, 21.254], [3.545, 5.218, 23.615], [0.193, 4.904, 21.474], [8.81, 3.806, 24.1], [8.803, 5.181, 25.567], [3.262, 9.202, 19.797], [0.309, 3.734, 19.671], [8.812, 10.428, 25.577], [5.307, 10.429, 25.58], [5.304, 9.059, 24.107], [3.428, 5.12, 21.551], [3.554, 10.467, 23.623], [3.652, 1.363, 19.498], [0.059, 2.691, 23.818], [3.55, 6.469, 25.201], [1.807, 3.808, 24.104], [1.954, 2.528, 19.163], [0.058, 10.469, 23.619], [0.053, 7.943, 23.811], [5.31, 2.371, 25.626], [1.799, 7.622, 25.63], [8.801, 1.053, 20.867], [5.23, 4.156, 21.882], [1.751, 6.804, 18.541], [3.558, 1.222, 25.207], [10.19, 6.485, 20.365], [8.922, 4.136, 21.983], [5.431, 1.355, 21.342], [1.81, 2.371, 25.634], [5.305, 7.619, 25.629], [6.797, 7.124, 20.65], [6.493, 1.54, 18.717], [7.052, 6.472, 25.196], [8.496, 6.437, 18.36], [7.05, 5.217, 23.611], [5.775, 7.371, 16.231], [8.805, 9.059, 24.103], [0.059, 1.22, 25.207], [2.378, 3.69, 17.496], [4.799, 8.82, 17.669], [10.316, 1.425, 16.29], [7.061, 2.692, 23.813], [8.8, 7.621, 25.627], [6.89, 9.51, 19.688], [0.184, 5.793, 15.955], [1.803, 9.059, 24.104], [3.552, 7.942, 23.816], [5.18, 9.311, 21.762], [1.238, 1.183, 17.757], [1.804, 5.179, 25.577], [8.808, 2.372, 25.633], [1.523, 1.181, 20.876], [0.053, 6.473, 25.2], [7.097, 5.216, 21.452], [2.009, 6.7, 15.143], [4.019, 2.952, 16.089], [10.44, 5.458, 18.086], [7.052, 3.9, 19.718], [3.539, 3.179, 14.027], [8.695, 0.964, 17.237], [6.445, 0.209, 16.794], [3.457, 3.926, 19.886], [8.77, 3.928, 17.445], [8.926, 4.843, 15.016], [5.763, 4.996, 13.116], [1.319, 3.307, 12.734], [5.803, 2.457, 12.394], [5.258, 3.862, 17.762], [0.889, 9.29, 13.503], [7.012, 5.671, 15.991], [4.18, 0.912, 16.588], [3.837, 6.239, 16.18], [2.919, 9.901, 17.332], [1.986, 8.831, 15.539], [10.5, 0.364, 14.696], [8.513, 2.286, 19.023], [5.7, 6.555, 18.279], [9.505, 1.854, 13.151], [7.095, 8.764, 16.36], [3.625, 5.535, 18.204], [1.864, 3.854, 22.016], [8.639, 8.04, 19.822], [0.16, 9.142, 19.944]]}, "structure_after_r2SCAN": {"cell_angstrom": [10.5, 10.5, 31.0], "elements": "O Si O O O Si Si Si Si O O Si O O O O Si O O O O O O Si O Si O O O O O Si O O O O Si O O Si O O Si O Si Si O O O Si Si Si Si O Si Si O Si O O O Si Si O O O O O O O O O O Hf O O O Hf Hf Hf O O O Hf O O O O Hf Hf Hf Hf O Hf Hf O O O O O Hf Hf O O O Hf Hf Hf O O O O O O O Hf O O O O O O O Hf O O Hf Hf Hf O O Hf O O O O Hf O O O O O O Hf Sm Sm Sm Sm O O O Sm O O Sm O O O O Sm O O O Sm O O Sm O Sm O Sm O Sm O", "tags": "100111011111110000011000110101110111101010111000010100011101000001110001222211122121211111112122112221212221222211121112211212122111221122112212111111111111111111111111111111", "positions_angstrom": [[5.501, 7.107, 11.651], [4.524, 10.298, 6.03], [1.972, 4.996, 6.575], [3.601, 0.103, 10.1], [1.201, 4.54, 10.244], [2.854, 2.886, 12.529], [3.104, 3.962, 7.146], [9.351, 6.444, 12.243], [6.331, 7.738, 10.41], [1.172, 8.232, 10.473], [9.857, 7.161, 13.603], [2.387, 7.526, 11.33], [2.938, 1.229, 12.354], [7.152, 4.136, 10.94], [4.598, 0.019, 7.667], [3.506, 0.895, 5.366], [0.924, 6.164, 7.041], [7.426, 4.479, 6.423], [9.435, 8.549, 8.739], [10.028, 4.946, 12.313], [7.516, 8.606, 11.107], [1.912, 10.171, 6.971], [0.801, 6.593, 8.61], [9.848, 1.529, 6.374], [1.932, 6.798, 12.671], [6.682, 3.642, 12.413], [3.828, 8.836, 5.805], [7.603, 0.447, 12.426], [4.62, 3.964, 6.479], [9.792, 2.647, 10.972], [3.136, 6.386, 10.443], [10.47, 7.583, 9.584], [3.237, 8.404, 8.324], [5.12, 10.3, 12.386], [7.964, 3.243, 13.295], [5.906, 7.246, 14.245], [3.669, -0.07, 11.714], [7.57, 10.186, 7.623], [6.135, 0.891, 14.669], [2.565, 8.672, 6.85], [9.805, 9.83, 12.098], [9.697, 3.078, 6.78], [6.148, 0.869, 13.076], [7.793, 6.193, 12.62], [6.202, 6.394, 12.934], [2.15, 1.126, 6.249], [9.974, 0.565, 7.687], [9.91, 5.659, 6.657], [6.497, 2.114, 7.01], [2.811, 4.804, 10.136], [7.138, 0.727, 6.439], [8.385, 9.924, 11.378], [8.919, 4.444, 7.128], [8.658, 4.427, 8.747], [4.135, 9.626, 8.952], [7.262, 4.863, 9.523], [5.394, 8.764, 9.579], [0.257, 3.821, 11.341], [6.092, 4.233, 8.625], [2.952, 8.979, 12.003], [2.488, 2.455, 7.145], [8.942, 10.105, 8.505], [6.124, 3.7, 7.081], [1.508, 7.546, 6.367], [8.492, 1.073, 5.594], [6.985, 6.486, 9.583], [8.563, 0.191, 9.957], [9.56, 6.855, 10.7], [3.309, 4.565, 8.611], [6.03, 0.002, 5.494], [0.724, 1.404, 5.517], [3.438, 3.766, 11.253], [3.666, 1.825, 23.557], [5.416, 2.942, 23.838], [0.169, 4.352, 23.356], [5.409, 4.313, 25.307], [10.038, 2.636, 14.903], [5.41, 1.932, 19.868], [5.448, 7.397, 19.502], [7.168, 0.359, 24.947], [7.166, 9.602, 23.366], [1.888, 8.442, 21.736], [1.914, 9.563, 25.319], [7.326, 4.167, 17.537], [7.163, 7.076, 23.548], [4.397, 5.747, 20.203], [1.96, 5.57, 21.436], [8.856, 8.417, 21.72], [7.153, -0.85, 21.204], [1.656, 7.02, 20.083], [0.08, 9.609, 21.238], [3.57, -0.702, 21.06], [3.654, 4.353, 23.356], [0.317, 4.184, 21.211], [8.919, 2.941, 23.841], [8.912, 4.316, 25.308], [3.376, 8.36, 19.64], [0.476, 2.935, 19.525], [8.921, 9.563, 25.318], [5.416, 9.564, 25.321], [5.413, 8.194, 23.848], [3.57, 4.303, 21.329], [3.663, 9.601, 23.364], [3.821, 0.588, 19.4], [0.168, 1.826, 23.558], [3.659, 5.604, 24.942], [1.916, 2.943, 23.844], [2.116, 1.739, 19.008], [0.167, 9.603, 23.36], [0.162, 7.077, 23.551], [5.42, 1.506, 25.367], [1.908, 6.756, 25.371], [8.918, 0.26, 20.852], [5.388, 3.267, 21.622], [2.082, 6.157, 18.342], [3.667, 0.356, 24.947], [10.391, 5.767, 20.002], [9.026, 3.385, 21.661], [5.523, 0.489, 21.297], [1.918, 1.506, 25.375], [5.414, 6.753, 25.369], [7.176, 6.635, 20.229], [6.699, 0.88, 18.842], [7.161, 5.606, 24.937], [8.811, 5.496, 17.854], [7.158, 4.352, 23.352], [6.042, 6.713, 16.188], [8.914, 8.194, 23.844], [0.168, 0.355, 24.948], [2.433, 3.001, 17.356], [4.951, 8.041, 17.514], [10.262, 1.194, 16.279], [7.17, 1.827, 23.554], [8.909, 6.756, 25.368], [6.898, 8.932, 19.338], [0.637, 5.188, 15.664], [1.912, 8.194, 23.845], [3.661, 7.077, 23.557], [5.339, 8.419, 21.526], [1.211, 0.601, 17.627], [1.912, 4.314, 25.318], [8.917, 1.506, 25.374], [1.657, 0.335, 20.7], [0.162, 5.608, 24.941], [7.226, 4.708, 21.168], [2.469, 5.82, 14.677], [4.269, 2.122, 15.762], [10.868, 4.619, 17.782], [7.136, 3.29, 19.477], [3.31, 3.342, 13.99], [8.813, 0.285, 17.235], [6.591, -0.521, 17.05], [3.637, 3.121, 19.678], [9.064, 3.015, 17.247], [9.179, 4.706, 14.679], [5.738, 4.836, 13.028], [1.234, 3.116, 12.483], [5.734, 2.305, 12.398], [5.491, 3.054, 17.382], [0.847, 8.782, 13.675], [7.146, 5.014, 15.719], [4.293, 0.103, 16.551], [4.225, 5.687, 15.995], [2.894, 9.073, 17.175], [2.197, 8.048, 15.326], [10.632, 0.092, 14.732], [8.787, 1.689, 19.129], [6.037, 5.739, 18.086], [9.674, 1.603, 12.97], [7.547, 7.931, 16.83], [3.919, 4.771, 17.99], [1.955, 3.059, 21.762], [8.719, 7.484, 18.805], [0.256, 8.454, 19.604]]}, "notes_on_the_results": {"known_limit": "Where our DFT code holds a lanthanide's 4f shell in the core, it uses pslibrary's PAW files with an added f projector. That projector was set by agreement with VASP, so a repeat in VASP isn't wholly independent. "}, "run_times": ["melt and quench of 2 cells with the learned potential PET-MAD, 64 runs (174 atoms): 2,109 to 6,602 s each on 4 vCPUs (AMD EPYC, Intel Xeon).", "r²SCAN relaxation in our DFT code, 126 runs (174 atoms): 210 to 1,578 s each on 16 vCPUs (AMD EPYC, Intel Xeon).", "HSE06 single point in our DFT code, 4 runs (174 atoms): 785 to 1,140 s each on 16 vCPUs (AMD EPYC, Intel Xeon)."]}